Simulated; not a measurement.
{"formula": "CsGeCl3", "space_group": "R3m", "property": "relaxed structure and ground state", "method": {"name": "rVV10", "program": "VASP 6.6.1", "in_general": "The crystal is relaxed with density functional theory in VASP, a plane-wave PAW code, using rVV10, a nonlocal van der Waals functional, with spin. DFT starts from a learned potential's guess (PET-MAD or PET-OMat) where that lies near the starting structure, and from the starting structure too where the guess goes far. A few collinear magnetic orders are tried wherever a moment survives, and the relaxation keeps the starting symmetry unless such an order lowers it. All this is at 0 K, for perfectly ordered crystals, without zero-point energy, spin–orbit coupling or a Hubbard U. VASP gives the energies, forces and stresses, and our own optimiser moves the atoms and the cell, with the stress corrected for the finite cutoff."}, "structure": {"cell": {"a": 7.526, "c": 9.303}, "sites": [["Cs", "3a", 0, 0, 0], ["Ge", "3a", 0, 0, 0.4888], ["Cl", "9b", 0.1612, 0.8388, 0.3427]], "relaxed_in": "rVV10", "starting_structure": "a calculated one from the Materials Project", "before_relaxation": {"space_group": "R3m", "cell": {"a": 7.694, "c": 9.535}, "sites": [["Cs", "3a", 0, 0, 0], ["Ge", "3a", 0, 0, 0.4829], ["Cl", "9b", 0.1506, 0.8494, 0.351]]}}, "values": {"volume_Å3_per_atom": 30.42, "density_g_per_cm3": 3.4, "formation_energy_eV_per_atom": -1.58, "band_gap_eV": 1.29, "least_direct_gap_eV": 1.29, "magnetic_order": "none"}, "notes_on_the_results": {"notes": ["Relaxed CsGeCl₃: space group R3m, 5 atoms in the primitive cell, 30.42 Å³ per atom, 3.40 g/cm³", "Neighbours: Cs has 12 Cl (9 at 3.76 and 3 at 3.82 Å) [CsCl₁₂ cuboctahedron]. Ge has 6 Cl (3 at 2.50 and 3 at 2.84 Å). Cl has 2 Ge at 2.50 and 2.84 Å (175° apart) and 4 Cs (3 at 3.76 and 1 at 3.82 Å).", "Formation energy: −1.580 eV per atom, from bcc Cs (space group Im-3m), Ge (space group Fd-3m) and Cl₂ molecules.", "Magnetism: no moments survive from a start with parallel spins.", "Band gap (rVV10): 1.29 eV, direct, at the zone-boundary point k = (0, 0, 1.5). Here k is in the reciprocal axes of the conventional cell."]}, "run_times": {"this_calculation": ["VASP, rVV10 single point (5 atoms, 32 k-points, spin-polarised, light settings): 24 s on 16 vCPUs (AMD EPYC).", "The learned potential PET-OMat, finite-difference Hessian to precondition DFT's relaxation, 3 runs (5 atoms): 6 to 9 s each on 4 vCPUs (Intel Xeon), summing to 22 s.", "VASP, rVV10 relaxation, 3 runs (5 atoms): from 45 s (32 k-points, 3 steps) to 5.9 min (32 k-points, 7 steps) on 16 vCPUs, summing to 8.2 min.", "VASP, rVV10 single point with band energies (5 atoms, 54 k-points, bands at 86 k-points): 50 s on 16 vCPUs (Intel Xeon).", "Together these used 2.6 vCPU-hours."]}}